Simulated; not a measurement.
{"formula": "La2MgAu4Ge3", "space_group": "P-4m2", "property": "electric field gradients and quadrupole couplings", "method": {"name": "r²SCAN", "program": "dft", "known_error": "These runs use's own PAW data, which differ from the ground state's."}, "notes": ["The gradients are for atoms at rest. Vzz is the tensor's principal value of largest size. A coupling is the size of eQVzz/h, for the isotope's tabulated quadrupole moment Q (Stone, IAEA, INDC(NDS)-0833, 2021). A site's number counts its element's sites in the structure's order.", "Spin–orbit coupling is left out, which can move the gradients at and beside Au. In our tests it moved some heavy elements' by next to nothing, and Bi's in Bi₂Se₃ by over half."], "caution": "Some of these results are doubtful; see the notes after them.", "structure": {"cell": {"a": 4.392, "c": 11.025}, "sites": [["La", "2g", 0, 0.5, 0.2668], ["Mg", "1a", 0, 0, 0], ["Au", "1c", 0.5, 0.5, 0.5], ["Au", "1d", 0, 0, 0.5], ["Au", "2g", 0, 0.5, 0.8629], ["Ge", "1b", 0.5, 0.5, 0], ["Ge", "2g", 0, 0.5, 0.635]], "relaxed_in": "r²SCAN", "starting_structure": "a calculated one from the Alexandria database"}, "values": {"sites": {"La": {"Vzz_1e21_V_per_m2": -6.34, "asymmetry": 0.97, "isotope": "139La", "quadrupole_coupling_size_MHz": 31.6, "highest_NQR_line_MHz": 6.08}, "Mg": {"Vzz_1e21_V_per_m2": -0.84, "asymmetry": 0.0, "isotope": "25Mg", "quadrupole_coupling_size_MHz": 4.02, "highest_NQR_line_MHz": 1.21}, "Au1": {"Vzz_1e21_V_per_m2": -13.4, "asymmetry": 0.0, "Vzz_axis": "along c", "isotope": "197Au", "quadrupole_coupling_size_MHz": 177, "highest_NQR_line_MHz": 88.4}, "Au2": {"Vzz_1e21_V_per_m2": -9.78, "asymmetry": 0.0, "Vzz_axis": "along c", "isotope": "197Au", "quadrupole_coupling_size_MHz": 129, "highest_NQR_line_MHz": 64.7}, "Au3": {"Vzz_1e21_V_per_m2": 10.5, "asymmetry": 0.06, "Vzz_axis": "at right angles to c", "isotope": "197Au", "quadrupole_coupling_size_MHz": 139, "highest_NQR_line_MHz": 69.5}, "Ge1": {"Vzz_1e21_V_per_m2": -1.37, "asymmetry": 0.0, "isotope": "73Ge", "quadrupole_coupling_size_MHz": 6.51, "highest_NQR_line_MHz": 1.08}, "Ge2": {"Vzz_1e21_V_per_m2": 3.15, "asymmetry": 0.78, "isotope": "73Ge", "quadrupole_coupling_size_MHz": 14.9, "highest_NQR_line_MHz": 2.36}}}, "ground_state": {"method": "r²SCAN", "program": "dft", "energy_above_hull_meV_per_atom": 31, "magnetic_order": "none"}, "notes_on_the_results": {"notes": ["By Löwdin's projections in the DFT code, Au1's d orbitals hold 9.60 electrons, and dxy + dx²−y² − (dxz + dyz)/2 − dz² is +0.05, with z along the axis of Vzz; Au2's d orbitals hold 9.60 electrons, and dxy + dx²−y² − (dxz + dyz)/2 − dz² is +0.04, with z along the axis of Vzz; Au3's d orbitals hold 9.61 electrons, and dxy + dx²−y² − (dxz + dyz)/2 − dz² is −0.04, with z along the axis of Vzz. These counts move charge from anions to cations, so they compare only between sites with like neighbours, and to about 0.03 electron. A positive imbalance makes Vzz more positive, but uneven p orbitals, which aren't counted, often outweigh it.", "The gradient at Au1, Au2 and Au3 is less sure than the known error says. Those of linear gold(I) were 11 to 38% too small, and those of square-planar gold(III) up to 1.9 mm/s off, most of all where the measured one is near zero.", "At La, Mg, Ge1 and Ge2, a coarser mesh of k-points may change the gradient by up to a quarter, or by 0.04 × 10²¹ V/m² where it is small.", "Where the asymmetry is near 1, Vzz's sign and axis say little."]}, "run_times": {"this_property": ["r²SCAN single point with electric field gradients (10 atoms, 1,960 k-points): 3.6 min on 4 vCPUs (Intel Xeon).", "r²SCAN single point with electric field gradients on a coarser k-mesh as a check (10 atoms, 800 k-points): 64 s on 4 vCPUs (Intel Xeon).", "r²SCAN single point (10 atoms, 384 k-points): 49 s on 4 vCPUs (AMD EPYC).", "Together these used 22 vCPU-minutes."]}}